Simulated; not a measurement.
{"formula": "AgAlGeSe4", "space_group": "I-4", "property": "large polarons", "method": {"name": "r²SCAN+rVV10, by Fröhlich's model and Feynman's solution of it, from the band masses, the Born charges and the vibrations at Γ, with the response to a field in r²SCAN", "program": "dft", "known_error": "In our tests on six simple semiconductors and halides, the electrons' coupling lay within 20% of the value that follows from measurements in five (listed by Devreese, arXiv:cond-mat/0004497) and was half of it in CuCl (whose measured phonon we took from memory), and holes, edges of d or f bands and compounds of Pb, Bi or Po weren't tested."}, "notes": ["Spin–orbit coupling is left out. Where an edge is made of the levels of Se, other than s levels, it can change that carrier's mass severalfold, and the other values change with the mass.", "Masses are in electron masses, at the polar phonons' energy from each band edge, and α is the Fröhlich coupling. The model leaves out short-range forces, which can trap a carrier whatever its α.", "Here k is in the reciprocal vectors of the cell that is given.", "The remaining notes are on the crystal's structure and ground state.", "r²SCAN+rVV10 puts Cu's and Ag's filled d levels too high, so such a compound's gap is typically 0.6 to 1.1 eV too narrow, and can close."], "values": {"electron_frohlich_coupling": null, "electron_polaron_binding_meV": null, "electron_polaron_mass_m_e": null, "hole_frohlich_coupling": 1.02, "hole_polaron_binding_meV": 29, "hole_polaron_mass_m_e": 1.3, "mean_longitudinal_polar_phonon_meV": 27}, "structure": {"cell": {"a": 5.898, "c": 10.236}, "sites": [["Ag", "2a", 0, 0, 0], ["Al", "2b", 0, 0, 0.5], ["Ge", "2c", 0, 0.5, 0.25], ["Se", "8g", 0.2313, 0.2355, 0.3632]], "relaxed_in": "r²SCAN+rVV10", "starting_structure": "a calculated one from the Alexandria database"}, "ground_state": {"method": "r²SCAN+rVV10", "program": "dft", "energy_above_hull_meV_per_atom": 3, "magnetic_order": "none"}, "notes_on_the_results": {"notes": ["ε∞ is 6.60 and ε₀ is 8.97, and 1/ε∞ − 1/ε₀, as a mean over directions, is 0.0400. The longitudinal polar modes that screen most lie between 6 and 46 meV. One mean stands for them only roughly.", "Electrons, at Γ: the conductivity mass is 0.29, and α uses ⟨√m⟩² = 0.29. Summed over the polar modes, α is 0.51, and with a mean phonon of 28 meV the length √(ħ/2mω) is 21.8 Å. The polaron is bound by 14.1 meV, and its mass is 0.31. None of these numbers for the electrons counts as a value, since in r²SCAN+rVV10 another valley at a point near k = (0.5, 0.5, 0), or a flat stretch of the band, lies within 0.05 eV of their edge, and the model leaves that out.", "Holes, at a point near k = (0.63, 0.08, 0): the conductivity mass is 1.1, and α uses ⟨√m⟩² = 1.2. Summed over the polar modes, α is 1.02, and with a mean phonon of 28 meV the length √(ħ/2mω) is 10.8 Å. The polaron is bound by 28.6 meV, and its mass is 1.3. With the band's anisotropy, the coupling is taken to add to the polaron's mass as α = 1.14 would in a round band."]}, "run_times": {"this_property": ["r²SCAN+rVV10 finite-difference Γ-point phonons with their ground state (7 atoms, 5×5×5 k-mesh): 1.7 min on 16 vCPUs (Intel Xeon).", "r²SCAN DFPT permittivity and Born charges with their ground state (7 atoms, 5×5×5 k-mesh, further k-points of its own for the field's response): 27 s on 16 vCPUs (Intel Xeon).", "r²SCAN+rVV10 single point with band energies, 5 runs (7 atoms, 4×4×4 k-mesh): from 11 s (bands at 17 k-points) to 17 s (bands at 49 k-points) on 4 vCPUs (Intel Xeon), summing to 68 s.", "r²SCAN+rVV10 single point with band energies (7 atoms, 4×4×4 k-mesh, bands at 197 k-points): 21 s on 16 vCPUs (Intel Xeon).", "Together these used 45 vCPU-minutes."]}}